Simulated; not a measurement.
{"formula": "ScOF", "space_group": "Pmmn", "property": "Bader charges", "method": {"name": "r²SCAN+rVV10, with Bader's analysis of the density", "program": "our DFT code", "known_error": "In our tests on over 100 crystals, our DFT code's and VASP's mean charges of an element differed by 0.01 e in the median, and by about 0.3 e at most, in perchlorates, where our DFT code's match a calculation with all the electrons."}, "notes": ["A Bader charge is not an oxidation state: in a salt it's usually smaller, and in an alloy it also counts how the atoms share the space.", "Our own script averages the atoms' charges, and gives any maximum of the density on a bond between two like atoms of a non-metal or metalloid to those atoms.", "The remaining notes are on the crystal's structure and ground state.", "The gap in r²SCAN+rVV10 is typically 20 to 30% too narrow, by our tests."], "caution": "The crystal's structure or ground state is in some doubt; see the notes after the results.", "values": {"mean_charges_e": {"Sc": 2.15, "O": -1.35, "F": -0.81}, "mean_basin_volumes_Å3": {"Sc": 8.4, "O": 12.9, "F": 13.1}}, "structure": {"origin_choice": 2, "cell": {"a": 3.333, "b": 3.858, "c": 5.356}, "sites": [["Sc", "2a", 0.25, 0.25, 0.191], ["O", "2b", 0.25, 0.75, 0.0605], ["F", "2b", 0.25, 0.75, 0.5701]], "relaxed_in": "r²SCAN+rVV10", "starting_structure": "a calculated one from the Open Quantum Materials Database"}, "ground_state": {"method": "r²SCAN+rVV10", "program": "our DFT code", "energy_above_hull_meV_per_atom": 63, "magnetic_order": "none"}, "notes_on_the_results": {"notes": ["The remaining notes are on the crystal's structure and ground state.", "The crystal lies 63 meV per atom above another structure of this formula, one from the Materials Project in space group P2_1/c."]}, "run_times": {"this_property": ["Our DFT code, r²SCAN+rVV10 single point with Bader charges (6 atoms, 560 k-points): 11 s on 4 vCPUs (Intel Xeon)."]}}